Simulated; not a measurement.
{"formula": "CsCeS2Cl", "space_group": "P2_1/m", "property": "relaxed structure and formation energy", "method": {"name": "r²SCAN+rVV10", "program": "dft", "known_error": "On compounds with a large volume per atom in our tests, it missed measured formation enthalpies by 0.06 eV per atom and volumes by 1.7% on average. Its competing phases and elements may have used any of our builds. Put on one zero, their energies agreed within 0.13 meV per atom in nine of ten, but about one magnetic run in fifty ended in another state."}, "notes": ["The hull is built from a list of measured and predicted phases of these elements, in the same method. Most of those were relaxed by a learned potential and then loosely by DFT, which in a few left the potential's cell as it was.", "A label such as S1 counts that element's sites, in the structure's order.", "The formation energy is relative to bcc Cs, fcc Ce, orthorhombic S₈ and Cl₂ molecules.", "Our list of phases has no other structure of this formula, so none was compared.", "The gap in r²SCAN+rVV10 is typically 20 to 30% too narrow, by our tests."], "caution": "Some of these results are doubtful; see the notes after them.", "values": {"formation_energy_eV_per_atom": -2.065, "energy_above_hull_meV_per_atom": 113, "cohesive_energy_eV_per_atom": 4.58, "band_gap_eV": 1.38, "gap_is_direct": true, "least_direct_gap_eV": 1.38, "density_g_per_cm3": 3.76, "volume_Å3_per_atom": 32.91, "magnetic_order": "none", "dimensions_of_bonding": 3, "is_polar": false, "nearest_neighbours_Å": {"Ce–S": 2.66, "Ce–Cl": 2.67, "Cs–Cl": 3.4}, "neighbours": {"Cs": "3 Cl (2 at 3.40 and 1 at 3.73 Å) and 5 S (1 at 3.59, 2 at 3.63 and 2 at 3.64 Å)", "Ce": "5 S (2 at 2.66, 2 at 2.77 and 1 at 2.78 Å) and 1 Cl at 2.67 Å [CeS₅Cl octahedron, angles 81 to 101°]", "S1": "2 Ce at 2.66 Å (101° apart) and 3 Cs (1 at 3.59 and 2 at 3.63 Å)", "S2": "3 Ce (2 at 2.77 and 1 at 2.78 Å) and 2 Cs at 3.64 Å", "Cl": "1 Ce at 2.67 Å and 3 Cs (2 at 3.40 and 1 at 3.73 Å)"}, "lowest_mixture_of_other_formulas": [{"formula": "CeS2", "space_group": "P2_1/c", "share_of_atoms": 0.6, "formation_energy_eV_per_atom": -2.07, "structure_is_from": "the Materials Project"}, {"formula": "CsCl", "space_group": "Pm-3m", "share_of_atoms": 0.4, "formation_energy_eV_per_atom": -2.341, "structure_is_from": "the Materials Project"}], "energy_above_that_mixture_meV_per_atom": 113}, "structure": {"cell": {"a": 8.644, "b": 4.109, "c": 9.373, "beta": 98.68}, "sites": [["Cs", "2e", 0.1663, 0.25, 0.2878], ["Ce", "2e", 0.672, 0.25, 0.1373], ["S", "2e", 0.1444, 0.25, 0.9027], ["S", "2e", 0.54, 0.25, 0.8477], ["Cl", "2e", 0.7798, 0.25, 0.4198]], "relaxed_in": "r²SCAN+rVV10", "before_relaxation": {"source": "a calculated one from the Alexandria database", "space_group": "P2_1/m", "cell": {"a": 9.114, "b": 4.162, "c": 9.579, "beta": 104.69}, "sites": [["Cs", "2e", 0.1884, 0.25, 0.2641], ["Ce", "2e", 0.6689, 0.25, 0.1541], ["S", "2e", 0.1516, 0.25, 0.8672], ["S", "2e", 0.5374, 0.25, 0.8599], ["Cl", "2e", 0.7275, 0.25, 0.4406]]}}, "notes_on_the_results": {"notes": ["DFT reaches this structure both by itself and after a learned potential has taken the relaxation's first steps. No distortion of lower symmetry was looked for, except any that an order of spins or orbitals brings, so the crystal may be unstable against one.", "The crystal's relaxation moved far from the starting structure.", "Through its 5 S and 1 Cl, Ce shares edges with 4 Ce. That count leaves out Cs.", "No moments survive from a start with parallel spins.", "The band gap is direct, at the zone-boundary point k = (0.5, 0, 0). The conduction bands are as low at Γ, to within 0.01 eV. Here k is in the reciprocal axes of the conventional cell."]}, "run_times": {"relaxation_and_ground_state": ["The learned potential PET-MAD, first guess at the structure, which DFT may not use (10 atoms): 20 s on 4 vCPUs (Intel Xeon).", "r²SCAN+rVV10 single point, 2 runs (10 atoms, spin-polarised): 29 s (30 k-points) and 29 s (24 k-points) on 4 vCPUs (Intel Xeon).", "r²SCAN+rVV10 single point (10 atoms, 120 k-points): 9 s on 16 vCPUs (Intel Xeon).", "r²SCAN+rVV10 relaxation (10 atoms, 30 k-points, 6 steps): 15 s on 16 vCPUs (Intel Xeon).", "r²SCAN+rVV10 relaxation, 2 runs (10 atoms): 17 s (24 k-points, 2 steps) and 28 s (18 k-points, 8 steps) on 4 vCPUs (Intel Xeon).", "r²SCAN+rVV10 single point with band energies (10 atoms, 36 k-points, bands at 85 k-points): 9 s on 16 vCPUs (Intel Xeon).", "r²SCAN+rVV10 single point with band energies, 2 runs (10 atoms, 36 k-points): 20 s (bands at 11 k-points) and 26 s (bands at 32 k-points) on 4 vCPUs (Intel Xeon).", "Together these used 20 vCPU-minutes."]}}